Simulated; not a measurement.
{"material": "amorphous SiO₂/largely crystalline HfO₂ with an oxide layer of 50% Tb and 50% Zr", "family": "dipole layers between amorphous silica and largely crystalline hafnia", "design": {"dopant": "Zr", "codopant": "Tb", "share": 50}, "added_cations_1e14_per_cm2": {"Tb": 3.63, "Zr": 3.63}, "method": "Learned potentials made this structure. NEP89 quenched the two films, and PET-MAD relaxed them, and then, with every mass set to 25 u, melted the middle of the stack at 5000 K, held it at 3200 K for 4.5 ps, cooled it to 1400 K in 9 ps and then to 100 K, and relaxed it. r²SCAN in our DFT code at 500 eV (PAW, Γ point, dipole correction) then relaxed it for up to 12 steps, towards 0.12 eV/Å. Atoms tagged 0 stayed where the potentials put them, and those tagged 2 moved as one body. The undoped stacks' and crystalline oxides' values were calculated beforehand in our DFT code, with the same PAW files. A threshold shift is the vacuum step of a blank, which is the same stack with a layer of HfO₂, less this stack's. The learned potential is poor for open 4f shells, so it melted Y in place of Tb, and only the DFT relaxation tells the two apart. There Tb is trivalent, with its 4f electrons held in the core, so their levels are left out of the gap.", "check_against_measurements": "This method missed its check: for six elements, differences between mean shifts were 0.32 V off, where 0.25 was allowed and predicting no change gives 0.44. That supports a large change's direction, and not its size. The other quantities are unchecked. No measured shift was compared for Tb. No measured shift was compared for Zr.", "limits": "There is no silicon channel, gate metal or fixed charge, and the layer was put at the interface by hand. The potentials have no explicit long-range electrostatics. PET-MAD's energies favour large dipoles more than r²SCAN's do, so it probably exaggerates differences between layers. The slab's free faces can set its gap. The melt's height is fixed by an assumed volume for each oxide, which the added thickness mostly repeats.", "note": "This is one small glass. Its step scatters from glass to glass by 0.6 to 1.2 V, depending on the layer, so only the mean of many is a prediction. A state's shares are as our DFT code divides it among the atoms, and another division would give other shares.", "caution": "Some of these results are doubtful; see the notes after them.", "zero_of_the_shifts": "The blank only adds HfO₂ to HfO₂, which should shift nothing, yet its vacuum step lies 0.26 ± 0.05 V from that of the stack with no layer, for an unknown cause. So the zero of these shifts is unsure by about that much, and those from the blank were mostly more negative than the measured ones.", "threshold_shift_of_all_cells_V": {"mean": -0.348, "standard_error": 0.06, "cells": 125, "mean_from_the_stack_with_no_layer": -0.085}, "r2SCAN": {"vacuum_step_hafnia_less_silica_eV": -0.816, "slab_gap_eV": 4.581, "highest_filled_state_shares": {"Si": 0.0, "O": 0.95, "Hf": 0.04, "Zr": 0.0, "Tb": 0.0}, "lowest_empty_state_shares": {"Si": 0.0, "O": 0.38, "Hf": 0.48, "Zr": 0.12, "Tb": 0.01}, "threshold_shift_V": -0.425, "largest_force_left_eV_per_angstrom": 0.106, "dopants": {"Tb": {"effective_coordination_number": 5.75, "oxygen_bond_angstrom": 2.34, "share_of_its_oxygens_on_Si": 0.74, "share_of_its_oxygens_on_Hf": 0.32}, "Zr": {"effective_coordination_number": 5.42, "oxygen_bond_angstrom": 2.094, "share_of_its_oxygens_on_Si": 0.48, "share_of_its_oxygens_on_Hf": 0.57}}, "Si_O_Si_bridges": 40, "oxygens_on_one_Si": 16, "O_O_bonds": 0}, "structure_from_the_learned_potentials": {"cell_angstrom": [10.5, 10.5, 29.0], "elements": "Si Si O O O O Si Si O Si Si Si O O Si O O O O O Si Si Si O Si Si O O Si Si O Si O O O O O Si Si O O O O O O O O O O O Si O Si O O O Si O O O Si O O O O O O O O Si Si O O O O O Hf Hf Hf O O O Hf O O O O O Hf O Hf O Hf O O O O Hf O O Hf O Hf Hf Hf O O Hf Hf O Hf O O O O O Hf O O O O O Hf Hf Hf O Hf O Hf O O O O O O Hf O O O O O Hf O Hf O O O O Zr O O O Tb O Zr O O Tb O Zr O Tb Zr O Tb O", "tags": "1110111010001000001010101001111100010000111001100100101001011110011001011121111112121222212121211222122211121122221211122121211222111122222211211111111111111111111111", "positions_angstrom": [[3.571, 2.429, 15.405], [8.196, 0.985, 9.08], [2.106, 5.864, 9.535], [2.651, 1.291, 7.09], [0.5, 4.338, 12.988], [0.401, 10.034, 12.248], [3.686, 8.743, 12.308], [8.625, 1.405, 5.981], [6.544, 10.372, 13.744], [2.862, 2.906, 7.021], [1.826, 6.92, 8.374], [10.411, 3.842, 5.931], [5.32, 6.376, 10.706], [6.499, 3.457, 7.254], [7.624, 4.631, 7.298], [4.256, 3.054, 6.099], [7.015, 5.874, 6.474], [8.949, 10.359, 5.558], [2.943, 7.377, 12.861], [7.37, 8.236, 5.432], [0.227, 0.542, 10.99], [3.783, 0.12, 7.128], [2.601, 4.342, 9.801], [3.461, 9.398, 6.097], [6.24, 7.599, 11.24], [7.291, 8.768, 8.639], [8.755, 1.414, 7.624], [8.379, 5.33, 13.836], [9.238, 2.122, 15.903], [7.837, 3.874, 10.126], [8.831, 8.941, 16.712], [5.203, 4.929, 11.427], [2.096, 7.242, 5.227], [6.136, 8.044, 7.749], [7.091, 1.838, 5.495], [9.222, 3.952, 10.969], [9.135, 4.276, 6.844], [0.604, 6.722, 5.715], [6.324, 7.329, 6.285], [3.176, 3.6, 8.479], [0.772, 9.196, 14.963], [0.231, 1.93, 11.913], [7.585, 2.333, 9.702], [7.843, 4.937, 8.862], [9.776, 2.42, 5.349], [7.277, 8.09, 10.098], [1.5, 8.436, 8.895], [1.421, 3.504, 6.514], [3.222, 7.095, 7.55], [9.01, 1.653, 17.426], [3.409, 7.758, 6.072], [8.639, 8.682, 7.68], [8.559, 6.779, 13.078], [4.869, 7.239, 5.563], [2.879, 8.986, 10.929], [10.0, 7.893, 5.45], [8.78, 8.806, 6.031], [1.467, 0.385, 9.922], [7.026, 10.352, 8.886], [6.57, 4.148, 11.092], [0.165, 3.564, 11.611], [5.029, 4.929, 13.027], [1.301, 3.666, 10.455], [5.224, 0.85, 6.903], [3.758, 9.966, 8.589], [0.165, 2.801, 15.453], [3.787, 4.303, 10.904], [0.204, 5.249, 5.094], [0.657, 6.54, 7.332], [2.434, 9.614, 9.537], [5.748, 2.313, 6.382], [9.366, 0.462, 10.099], [1.155, 2.438, 20.274], [6.334, 2.53, 20.276], [7.986, 2.493, 23.9], [9.787, 6.848, 12.072], [7.644, 5.942, 17.833], [5.04, 4.384, 19.797], [4.888, 7.634, 19.745], [4.113, 5.487, 15.488], [2.703, 3.071, 14.197], [2.737, 5.997, 23.894], [10.263, 7.863, 19.738], [10.428, 2.495, 23.843], [1.161, 0.694, 18.23], [7.988, 5.991, 23.896], [2.73, 9.496, 23.898], [10.382, 7.748, 21.887], [9.133, 7.744, 23.473], [3.439, 10.023, 13.272], [6.546, 9.492, 22.373], [1.085, 3.888, 18.174], [9.134, 0.742, 23.475], [0.583, 6.052, 20.167], [7.659, 4.239, 22.084], [8.559, 7.383, 18.894], [9.351, 6.017, 16.494], [3.88, 0.744, 23.473], [5.132, 0.742, 21.889], [7.661, 0.74, 22.087], [2.381, 2.385, 18.39], [5.133, 7.742, 21.886], [3.88, 7.745, 23.47], [3.883, 4.244, 23.475], [10.31, 0.788, 19.747], [6.298, 9.391, 20.104], [3.851, 5.908, 19.57], [1.297, 5.997, 22.367], [10.411, 7.816, 16.192], [6.337, 6.015, 20.256], [6.546, 5.991, 22.372], [7.66, 7.744, 22.085], [5.132, 4.243, 21.89], [10.384, 0.744, 21.888], [9.251, 0.829, 14.886], [10.429, 5.996, 23.84], [4.801, 7.087, 16.423], [6.172, 7.621, 18.065], [3.706, 0.57, 18.217], [2.41, 7.748, 22.079], [2.412, 0.747, 22.082], [1.062, 9.487, 20.229], [6.546, 2.49, 22.373], [7.422, 9.365, 18.248], [1.294, 9.497, 22.368], [8.757, 4.482, 18.672], [5.034, 0.721, 19.744], [10.424, 9.497, 23.843], [1.297, 2.496, 22.37], [2.735, 2.496, 23.899], [9.057, 9.782, 19.44], [4.619, 8.428, 15.092], [8.907, 7.974, 14.198], [6.607, 6.102, 16.087], [5.171, 9.492, 23.841], [9.134, 4.241, 23.471], [5.177, 2.492, 23.847], [5.179, 5.996, 23.846], [7.982, 9.493, 23.906], [2.411, 4.246, 22.084], [3.888, 2.656, 19.701], [10.446, 4.146, 19.707], [10.383, 4.242, 21.885], [2.467, 9.504, 18.585], [9.104, 2.383, 19.984], [3.646, 8.012, 17.875], [7.104, 7.083, 12.486], [6.521, 9.883, 16.292], [7.986, 9.73, 14.913], [0.841, 6.329, 14.81], [0.816, 8.14, 17.964], [3.345, 3.105, 16.833], [6.208, 4.35, 14.843], [8.211, 3.363, 15.583], [4.911, 10.38, 14.851], [6.617, 0.797, 18.452], [5.168, 2.274, 15.058], [2.85, 5.228, 13.785], [3.042, 0.854, 15.447], [9.987, 4.742, 14.937], [5.236, 8.691, 11.846], [1.192, 0.789, 14.179], [7.61, 2.65, 18.651], [3.763, 9.39, 20.105], [0.782, 8.015, 13.033], [6.28, 4.238, 18.14]]}, "structure_after_r2SCAN": {"cell_angstrom": [10.5, 10.5, 29.0], "elements": "Si Si O O O O Si Si O Si Si Si O O Si O O O O O Si Si Si O Si Si O O Si Si O Si O O O O O Si Si O O O O O O O O O O O Si O Si O O O Si O O O Si O O O O O O O O Si Si O O O O O Hf Hf Hf O O O Hf O O O O O Hf O Hf O Hf O O O O Hf O O Hf O Hf Hf Hf O O Hf Hf O Hf O O O O O Hf O O O O O Hf Hf Hf O Hf O Hf O O O O O O Hf O O O O O Hf O Hf O O O O Zr O O O Tb O Zr O O Tb O Zr O Tb Zr O Tb O", "tags": "1110111010001000001010101001111100010000111001100100101001011110011001011121111112121222212121211222122211121122221211122121211222111122222211211111111111111111111111", "positions_angstrom": [[3.857, 2.427, 15.03], [8.179, 0.991, 9.068], [2.145, 5.881, 9.546], [2.651, 1.291, 7.09], [0.551, 4.313, 12.91], [0.385, 9.961, 12.082], [3.796, 8.755, 12.21], [8.625, 1.405, 5.981], [6.932, 10.45, 13.304], [2.862, 2.906, 7.021], [1.826, 6.92, 8.374], [10.411, 3.842, 5.931], [5.455, 6.356, 10.722], [6.499, 3.457, 7.254], [7.624, 4.631, 7.298], [4.256, 3.054, 6.099], [7.015, 5.874, 6.474], [8.949, 10.359, 5.558], [3.136, 7.376, 12.804], [7.37, 8.236, 5.432], [0.243, 0.531, 10.894], [3.783, 0.12, 7.128], [2.685, 4.366, 9.816], [3.461, 9.398, 6.097], [6.351, 7.602, 11.219], [7.291, 8.768, 8.639], [8.755, 1.414, 7.624], [8.514, 5.282, 13.786], [9.601, 2.068, 15.754], [7.888, 3.852, 10.105], [9.183, 9.107, 16.362], [5.32, 4.918, 11.458], [2.096, 7.242, 5.227], [6.136, 8.044, 7.749], [7.091, 1.838, 5.495], [9.315, 3.864, 10.862], [9.135, 4.276, 6.844], [0.604, 6.722, 5.715], [6.324, 7.329, 6.285], [3.176, 3.6, 8.479], [1.075, 9.157, 14.604], [0.33, 1.891, 11.837], [7.553, 2.334, 9.666], [7.843, 4.937, 8.862], [9.776, 2.42, 5.349], [7.391, 8.062, 10.071], [1.473, 8.442, 8.851], [1.421, 3.504, 6.514], [3.222, 7.095, 7.55], [9.508, 1.519, 17.278], [3.409, 7.758, 6.072], [8.639, 8.682, 7.68], [8.678, 6.702, 12.964], [4.869, 7.239, 5.563], [2.83, 8.863, 10.883], [10.0, 7.893, 5.45], [8.78, 8.806, 6.031], [1.508, 0.386, 9.859], [7.026, 10.352, 8.886], [6.686, 4.137, 11.131], [0.243, 3.527, 11.552], [5.211, 4.936, 13.057], [1.402, 3.649, 10.434], [5.224, 0.85, 6.903], [3.758, 9.966, 8.589], [0.445, 2.848, 15.289], [3.9, 4.343, 10.884], [0.204, 5.249, 5.094], [0.657, 6.54, 7.332], [2.436, 9.588, 9.51], [5.748, 2.313, 6.382], [9.375, 0.475, 10.039], [1.586, 2.654, 19.825], [6.77, 2.769, 19.82], [8.452, 2.713, 23.469], [9.822, 6.69, 11.858], [7.948, 6.181, 17.642], [5.456, 4.592, 19.37], [5.287, 7.898, 19.358], [4.469, 5.769, 15.46], [2.967, 3.064, 13.846], [3.202, 6.217, 23.462], [10.724, 8.081, 19.352], [10.893, 2.715, 23.412], [1.595, 0.913, 17.783], [8.454, 6.211, 23.464], [3.195, 9.716, 23.466], [10.847, 7.968, 21.455], [9.598, 7.964, 23.041], [3.554, 10.17, 12.975], [7.011, 9.712, 21.941], [1.426, 4.083, 17.715], [9.599, 0.962, 23.044], [1.043, 6.255, 19.75], [8.124, 4.459, 21.652], [9.01, 7.602, 18.556], [9.653, 6.127, 16.282], [4.345, 0.964, 23.042], [5.597, 0.962, 21.457], [8.127, 0.96, 21.656], [2.773, 2.605, 17.974], [5.598, 7.962, 21.455], [4.345, 7.965, 23.039], [4.348, 4.464, 23.043], [10.7, 1.018, 19.273], [6.741, 9.647, 19.739], [4.296, 6.157, 19.236], [1.762, 6.217, 21.936], [10.722, 7.882, 15.907], [6.838, 6.191, 19.744], [7.012, 6.211, 21.94], [8.126, 7.964, 21.654], [5.597, 4.463, 21.458], [10.849, 0.964, 21.456], [9.536, 0.875, 14.646], [10.894, 6.216, 23.409], [5.267, 7.46, 16.05], [6.589, 7.936, 17.746], [4.122, 0.825, 17.836], [2.875, 7.968, 21.647], [2.877, 0.967, 21.65], [1.519, 9.721, 19.799], [7.011, 2.71, 21.942], [7.883, 9.608, 17.921], [1.759, 9.717, 21.936], [9.087, 4.698, 18.407], [5.46, 0.967, 19.33], [10.89, 9.717, 23.411], [1.762, 2.716, 21.938], [3.2, 2.716, 23.467], [9.496, 9.946, 19.149], [4.937, 8.569, 14.528], [9.214, 7.922, 13.978], [7.01, 6.401, 15.825], [5.636, 9.712, 23.409], [9.599, 4.461, 23.039], [5.642, 2.712, 23.415], [5.644, 6.216, 23.415], [8.447, 9.713, 23.474], [2.876, 4.466, 21.652], [4.295, 2.908, 19.274], [10.851, 4.368, 19.3], [10.848, 4.462, 21.453], [2.885, 9.755, 18.177], [9.519, 2.605, 19.59], [4.079, 8.278, 17.49], [7.2, 7.158, 12.51], [6.804, 9.945, 15.847], [8.314, 9.757, 14.523], [1.086, 6.323, 14.599], [1.247, 8.341, 17.573], [3.734, 3.296, 16.373], [6.429, 4.452, 14.953], [8.46, 3.266, 15.747], [5.294, 10.53, 14.392], [7.003, 1.0, 18.005], [5.451, 2.248, 14.67], [3.101, 5.319, 13.871], [3.346, 0.877, 15.209], [10.226, 4.761, 14.827], [5.315, 8.746, 11.65], [1.53, 0.721, 13.87], [8.053, 2.851, 18.197], [4.197, 9.644, 19.7], [0.907, 7.913, 12.68], [6.61, 4.394, 17.631]]}, "notes_on_the_results": {"known_limit": "Where our DFT code holds a lanthanide's 4f shell in the core, it uses pslibrary's PAW files with an added f projector. That projector was set by agreement with VASP, so a repeat in VASP isn't wholly independent. "}, "run_times": ["melt and quench of 2 cells with the learned potential PET-MAD, 64 runs (166 atoms): 2,493 to 5,575 s each on 4 vCPUs (AMD EPYC, Intel Xeon).", "r²SCAN relaxation in our DFT code, 127 runs (166 atoms): 112 to 939 s each on 16 vCPUs (AMD EPYC, Intel Xeon).", "HSE06 single point in our DFT code, 4 runs (166 atoms): 434 to 899 s each on 16 vCPUs (AMD EPYC, Intel Xeon)."]}